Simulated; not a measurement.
{"step": "HCHO* → HCO* + H*", "covered_by": "acac*, 3 in the cell, or 1.9 a nm²", "abbreviations": {"acac": "acetylacetonate, C5H7O2"}, "face": "Rh(111)", "about": "Part of a network of reactions for the thermal atomic layer deposition of Rh on itself. The slab was cut from the crystal at rev-vdW-DF2's lattice (a = 3.811 Å), and is 6.6 Å thick, with its lowest 50% of atoms held. In rev-vdW-DF2's tests of this slab with Cl, CO and an adatom, a finer k-mesh than the energies' moved an energy of adsorption by up to 0.01 eV (0.6%), a wider cell (where the site was the same) by 0.04 eV (2.1%), and more held layers by 0.06 eV (3.0%), where the percentages are of those energies' mean size. The clean slab has no moment in rev-vdW-DF2, but r²SCAN+rVV10 has a magnetic state that is 3 meV an atom lower, which isn't used.", "method": "Plane-wave PAW DFT in our DFT code. rev-vdW-DF2 made the structures and vibrations, from starts that learned potentials proposed, and r²SCAN+rVV10, optB88-vdW and RPBE are single points on those structures. optB88-vdW is close kin to rev-vdW-DF2, so their agreement shows little. RPBE has no dispersion, so it binds large fragments too weakly, to the slab and to each other. A star marks what is adsorbed. Energies are electronic, with no zero-point energy unless they say so. PET-MAD ran with D3 dispersion. The slab is Rh100, with its lowest 50 atoms held, in a cell of 1.57 nm² by 25 Å, with a dipole correction. Its k-mesh is 2×2 shifted for structures and 3×3 for energies, which are extrapolated from a Gaussian smearing of 0.2 eV. Each energy had a search for lower electronic states. rev-vdW-DF2's also tested for a magnet, and the other methods have spin only where it found one. In a bond or a structure the slab's atoms are marked (s) and the layer's (l), and z is from the slab's highest atom under the layer alone. Atoms count as bonded within 1.22 times the sum of their covalent radii plus 0.1 Å, and hollows of different stacking aren't told apart. Wavenumbers are with the slab held still, so by the reduced mass the stretch of a bond to one of its atoms is too low, by up to about half where that atom is much the lighter. The layer is held still too, so the stretch of a heavy atom's bond to one of its light atoms can be several times too low. The layer's copies are spectators, and whatever the equation names is added to them. Every structure has that same count, which stay whole on the slab but are arranged anew, and its energy is taken against the layer alone, as its own search arranged it, which needn't be the lowest way. What is added can squeeze the spectators into the rest of a small cell, which can cost more than on a wide face at this coverage. Only a metal atom that is added, bare or in a complex, may bond to spectators, and not if one of its ligands is their like. Any other bond to one counts as another species, and so as another step. Whether such a layer would form, or last at a process's temperature, isn't tested here. Each reactant and product is at its lowest found, in a cell of its own with the whole layer.", "the_layer_alone_in_rev-vdW-DF2": {"copies_by_their_bonds": {"C to 1 Rh (×3); O to 1 Rh; O to 2 Rh": 3}}, "search": "The learned potential PET-MAD began 18 scans and 40 guesses with the bonds half made, tried tops in 64 further arrangements of the spectators, and refined the lowest. DFT tried 3 of its lowest paths, and a lower one may exist. Moves between sites, of the spectators too, are taken to be faster than the step.", "known_errors": ["Against 15 barriers of small molecules on Ru, Rh, Ir and NiAl, derived from measurements (three are those of functionals that match molecular beams, one of them RPBE), the mean absolute error was 0.41 eV (46% of the mean size) in rev-vdW-DF2, 0.50 (55%) in r²SCAN+rVV10, 0.35 (39%) in optB88-vdW and 0.16 (18%) in RPBE. On average rev-vdW-DF2 put the 7 from the gas 0.56 eV (77%) too low, the 5 splittings on the surface 0.29 eV (31%) too low and the 3 recombinations 0.28 eV (22%) too high. In rev-vdW-DF2, 29 differences between them of over 0.2 eV (0.87 on average) were 58% off, and 86% had the right sign. So rev-vdW-DF2 missed our pass mark (0.2 eV and 25%, with differences under 50% off and 85% right in sign). RPBE met it. Trends between faces are barely tested. No measured case had a halogen, a precursor or a large ligand, or was on Mo or a silicide.", "That check is of clean faces. Among spectators only two values were checked, water's binding among O on Ru and CO's barrier to burning among O on Rh (with 0.44 of a layer, against the measured 0.5), and the mean absolute error was 0.18 eV (20% of the mean size) in rev-vdW-DF2, 0.33 (37%) in r²SCAN+rVV10, 0.18 (21%) in optB88-vdW and 0.27 (30%) in RPBE. These are too few for a pass.", "A lower arrangement may exist. A fragment that is no step's reactant has seldom had such a start.", "Of 161 random states and tops on covered faces, a search twice as long from another seed found one lower by over 0.1 eV for 29 (18%), by 1.12 eV at most, and only a higher one for 25. It found one for 1 of the 2 that had none.", "In 14 random cases with no spin in the narrower cells, VASP's r²SCAN+rVV10 gave the saddles' heights over their two ends within 0.008 eV of this program's on average (1.0% of their mean size), and 0.04 eV at worst."], "outcome": "The top is a saddle that was converged on DFT's forces, with a negative curvature along its mode. DFT relaxations from its two sides gave the structures before and after it. Those could stop at 0.05 eV/Å, so either may be a shelf and no true minimum.", "top_above_the_reactants_eV": {"covered": {"rev-vdW-DF2": 0.14, "r²SCAN+rVV10": 0.12, "optB88-vdW": 0.22, "RPBE": 0.14, "range": "0.10 eV, 65% of their mean size (0.10 eV without RPBE)"}, "clean": {"rev-vdW-DF2": 0.13, "r²SCAN+rVV10": 0.11, "optB88-vdW": 0.22, "RPBE": 0.14}}, "top_above_the_free_molecule_eV": {"covered": {"rev-vdW-DF2": -0.99, "r²SCAN+rVV10": -1.25, "optB88-vdW": -0.93, "RPBE": -0.07, "range": "1.18 eV, 146% of their mean size (0.32 eV without RPBE)", "signs": "agree"}, "clean": {"rev-vdW-DF2": -1.0, "r²SCAN+rVV10": -1.29, "optB88-vdW": -0.9, "RPBE": -0.21}}, "top_above_the_products_eV": {"covered": {"rev-vdW-DF2": 0.51, "r²SCAN+rVV10": 0.54, "optB88-vdW": 0.51, "RPBE": 0.46, "range": "0.08 eV, 16% of their mean size (0.03 eV without RPBE)"}, "clean": {"rev-vdW-DF2": 0.65, "r²SCAN+rVV10": 0.68, "optB88-vdW": 0.64, "RPBE": 0.63}}, "reaction_energy_eV": {"covered": {"rev-vdW-DF2": -0.37, "r²SCAN+rVV10": -0.43, "optB88-vdW": -0.29, "RPBE": -0.31, "range": "0.14 eV, 40% of their mean size (0.14 eV without RPBE)", "signs": "agree"}, "clean": {"rev-vdW-DF2": -0.52, "r²SCAN+rVV10": -0.57, "optB88-vdW": -0.43, "RPBE": -0.49}}, "rise_of_the_top_from_the_clean_face_eV": {"rev-vdW-DF2": 0.01, "r²SCAN+rVV10": 0.04, "optB88-vdW": -0.03, "RPBE": 0.14, "range": "0.17 eV, of values near zero (0.07 eV without RPBE)", "signs": "too near zero to tell"}, "rates": {"about": "By transition-state theory, at kT/h over the highest in free energy of the top and the two sides, with no tunnelling, diffusion or count of equivalent paths. Where two fragments meet, a constant is per site, and is to be multiplied by both coverages. The adsorbate's atoms vibrate harmonically on a rigid slab, with imaginary modes and those under 50 cm⁻¹ raised to that, which understates the entropy of what is loosely bound. They leave out the layer's own vibrations and the entropy of its arrangements.", "°C": [200, 300, 400], "forward": {"rev-vdW-DF2_zero_point_change_to_the_top_eV": -0.14, "rev-vdW-DF2_prefactor_over_the_top_at_300_°C_per_s": "8.8e+12", "log10_rate_constant_per_s": {"rev-vdW-DF2": [12.9, 13.0, 13.0], "r²SCAN+rVV10": [13.0, 13.1, 13.1], "optB88-vdW": [12.1, 12.3, 12.4], "RPBE": [12.9, 12.9, 13.0], "range": [0.9, 0.8, 0.7], "range_without_RPBE": [0.9, 0.8, 0.7]}}, "backward": {"rev-vdW-DF2_zero_point_change_to_the_top_eV": -0.01, "rev-vdW-DF2_prefactor_over_the_top_at_300_°C_per_s": "7.5e+12", "log10_rate_constant_per_s": {"rev-vdW-DF2": [7.5, 8.5, 9.2], "r²SCAN+rVV10": [7.0, 8.1, 8.9], "optB88-vdW": [7.5, 8.5, 9.2], "RPBE": [8.0, 8.9, 9.5], "range": [1.0, 0.8, 0.6], "range_without_RPBE": [0.5, 0.4, 0.3]}}, "from_the_gas": {"about": "Of an ideal gas that is trapped at every collision, and then either leaves or takes this step, on 15 sites a nm². It assumes a free way to where the path begins, which may be a ready hole in the layer, so the real chance may be orders of magnitude lower.", "collisions_per_site_and_s_at_10_Pa": [15000.0, 13000.0, 12000.0], "log10_chance_per_collision_if_the_way_in_is_free": {"rev-vdW-DF2": [0.0, 0.0, 0.0], "r²SCAN+rVV10": [0.0, 0.0, 0.0], "optB88-vdW": [0.0, 0.0, 0.0], "RPBE": [-2.9, -3.1, -3.1], "range": [2.9, 3.1, 3.1], "range_without_RPBE": [0.0, 0.0, 0.0]}}}, "in_rev-vdW-DF2": {"apart": {"HCHO*": "C to 1 Rh; O to 2 Rh", "HCO*": "C to 1 Rh; O to 1 Rh", "H*": "H to 3 Rh"}, "along_the_path": {"before": {"eV_against_the_top_on_the_structures_mesh": -0.06, "parting_C1–H2_Å": 1.19, "bonded": "C to 2 Rh; H to 1 Rh; O to 1 Rh"}, "top": {"eV_against_the_top_on_the_structures_mesh": 0.0, "parting_C1–H2_Å": 1.47, "bonded": "C to 2 Rh; H to 1 Rh; O to 1 Rh"}, "after": {"eV_against_the_top_on_the_structures_mesh": -0.53, "parting_C1–H2_Å": 2.76, "bonded": "C to 2 Rh; H to 3 Rh; O to 1 Rh"}}, "at_the_top": {"bonds_to_the_slab_Å": {"C1–Rh(s)": [2.11, 2.19], "H2–Rh(s)": [1.64], "O4–Rh(s)": [2.08]}, "own_bonds_Å": {"C1–H3": 1.11, "C1–O4": 1.31}, "bader_charge_e": -0.42, "bader_charges_e": {"C1": 0.51, "H2": 0.0, "H3": 0.07, "O4": -1.0}, "work_function_eV": {"the_layer_alone": 4.37, "with_it": 4.36}, "wavenumbers_cm-1": "606i 179 206 283 354 496 676 897 1184 1199 1834 2870", "to_the_nearest_spectators_Å": ["O4–H(l) 2.36", "H3–H(l) 2.48", "O4–H(l) 2.86"], "structure_Å": "C1 0.00 0.00 1.56; H2 0.36 -1.42 1.58; H3 -0.74 -0.11 2.38; O4 1.04 0.74 1.84; Rh(s) 0.35 -1.43 -0.06; Rh(s) -1.00 0.85 -0.09; Rh(s) 1.72 0.92 -0.12; H(l) 3.00 0.37 3.10; H(l) -2.82 -1.46 2.48; H(l) 0.36 3.42 2.58"}}, "notes": ["Some of the clean face's values are from a cell of another width."], "doubts": ["The barrier to getting through the layer from the gas has no estimate here, and may be what limits this step.", "Some of these results are doubtful; see the notes after them."], "notes_on_the_results": {"doubts": ["In rev-vdW-DF2 1 of 3 starts of HCO* on the clean face didn't stay as they were. The lowest of those became CO* + H*, 1.05 eV below the given state, which may be short-lived."]}, "run_times": ["a search for a fragment's layers with the learned potential PET-MAD (226 atoms): 5,466 s on 16 vCPUs (AMD EPYC).", "anneals by molecular dynamics, and relaxations with a learned potential, and not DFT (142 atoms): 129 s on one shared H100.", "relaxations with a learned potential, and not DFT (142 atoms): 2 s on one shared H100.", "rev-vdW-DF2 relaxation of a slab in our DFT code, 4 runs (142 atoms): 173 to 250 s each on 16 vCPUs (AMD EPYC).", "a run of our DFT code that needed more memory (142 atoms): 953 s on 16 vCPUs (AMD EPYC).", "rev-vdW-DF2 single point on a slab in our DFT code, with a search for lower electronic states (142 atoms): 484 s on 32 vCPUs (AMD EPYC).", "a search for a fragment's poses with the learned potential PET-MAD (104 atoms): 152 s on 16 vCPUs (Intel Xeon).", "a search for a step's saddles with the learned potential PET-MAD, 2 runs (104 to 146 atoms): 1,037 to 2,122 s each on 16 vCPUs (Intel Xeon).", "a search for a fragment's poses among spectators with the learned potential PET-MAD (146 atoms): 814 s on 16 vCPUs (Intel Xeon).", "rev-vdW-DF2 search for a saddle and its ends in our DFT code, with the learned potential PET-MAD choosing the steps (146 atoms): 2,172 s on 16 vCPUs (AMD EPYC).", "rev-vdW-DF2 single point on a slab in our DFT code, with a search for lower electronic states, 3 runs (142 to 146 atoms): 87 to 978 s each on 16 vCPUs (AMD EPYC).", "r²SCAN+rVV10 single point on a slab in our DFT code, with a search for lower electronic states, 2 runs (142 to 146 atoms): 516 to 568 s each on 16 vCPUs (AMD EPYC, Intel Xeon).", "optB88-vdW single point on a slab in our DFT code, with a search for lower electronic states, 2 runs (142 to 146 atoms): 152 to 153 s each on 16 vCPUs (AMD EPYC, Intel Xeon).", "RPBE single point on a slab in our DFT code, with a search for lower electronic states, 2 runs (142 to 146 atoms): 143 to 299 s each on 16 vCPUs (AMD EPYC, Intel Xeon).", "rev-vdW-DF2 force constants of an adsorbate by finite differences in our DFT code (146 atoms): 1,380 s on 16 vCPUs (AMD EPYC)."]}